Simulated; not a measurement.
{"formula": "SrLa3Cr4O12", "space_group": "Cm", "property": "relaxed structure and formation energy", "method": {"name": "r²SCAN", "program": "dft", "known_error": "On oxides and halides in our tests, it missed measured formation enthalpies by 0.07 eV per atom and volumes by 1% on average. Its competing phases and elements may have used any of our builds. Put on one zero, their energies agreed within 0.13 meV per atom in nine of ten, but about one magnetic run in fifty ended in another state."}, "notes": ["A learned potential took the relaxation's first steps, and DFT finished it. No distortion of lower symmetry was looked for, except any that an order of spins or orbitals brings, so the crystal may be unstable against one.", "The hull is built from a list of measured and predicted phases of these elements, in the same method. Most of those were relaxed by a learned potential and then loosely by DFT, which in a few left the potential's cell as it was.", "In our tests the cohesive energies of 22 transition metals missed by 0.4 eV per atom on average, and a compound carries its elements' errors in proportion.", "The states at the Fermi level are averaged over about 0.1 eV.", "A label such as La1 counts that element's sites, in the structure's order.", "Without a U, r²SCAN can turn an insulating oxide or halide with moments into a metal.", "r²SCAN can give a metal moments that are too large, or that the real one lacks, and can choose the wrong order."], "caution": "Some of these results are doubtful; see the notes after them.", "values": {"formation_energy_eV_per_atom": -3.065, "energy_above_hull_meV_per_atom": 0, "cohesive_energy_eV_per_atom": 6.15, "band_gap_eV": 0.0, "states_at_fermi_level_per_eV_per_atom": 0.26, "unenhanced_sommerfeld_coefficient_mJ_per_K2_per_mol_of_atoms": 0.6, "density_g_per_cm3": 6.51, "volume_Å3_per_atom": 11.54, "magnetic_order": "antiferromagnetic", "kind_of_order_is_decided_in_this_method": true, "net_moment_μB_per_formula_unit": 0.0, "dimensions_of_bonding": 3, "is_polar": true, "nearest_neighbours_Å": {"Cr–O": 1.93, "La–O": 2.43, "Sr–O": 2.5}, "neighbours": {"Sr": "11 O at 2.50 to 2.91 Å [1 more O at 3.11 Å]", "La1 and La2": "11 O at 2.44 to 2.95 Å [1 more O at 3.06 to 3.09 Å]", "La3": "12 O at 2.43 to 3.00 Å [distorted LaO₁₂ cuboctahedron]", "Cr1 and Cr2": "6 O at 1.93 to 1.97 Å [CrO₆ octahedron, angles 87 to 93°]", "O1 and O3": "2 Cr at 1.94 to 1.95 Å (159° apart), 2 La at 2.44 to 2.70 Å and 1 Sr at 2.78 to 2.86 Å", "O2": "2 Cr at 1.95 Å (158° apart) and 3 La (1 at 2.43, 1 at 2.75 and 1 at 2.76 Å)", "O4": "2 Cr at 1.93 Å (165° apart), 1 Sr at 2.50 Å and 3 La (1 at 2.72, 1 at 2.80 and 1 at 3.00 Å)", "O5": "2 Cr at 1.95 and 1.96 Å (167° apart), 3 La (1 at 2.55, 1 at 2.58 and 1 at 2.88 Å) and 1 Sr at 2.91 Å", "O6": "2 Cr at 1.96 Å (166° apart), 3 La (1 at 2.51, 1 at 2.85 and 1 at 2.94 Å) and 1 Sr at 2.60 Å", "O7": "2 Cr at 1.97 Å (165° apart) and 4 La (2 at 2.53 to 2.54 and 2 at 2.92 to 2.94 Å)", "O8": "2 Cr at 1.94 and 1.95 Å (165° apart), 2 La at 2.51 and 2.95 Å and 2 Sr at 2.59 and 2.88 Å"}, "shortest_distances_of_other_pairs_Å": {"Sr–Cr": 3.32, "La–Cr": 3.32, "Cr–Cr": 3.82, "Sr–La": 3.82, "La–La": 3.82}, "lowest_mixture_of_other_formulas": [{"formula": "LaCrO3", "space_group": "Pnma", "share_of_atoms": 0.75, "formation_energy_eV_per_atom": -3.185, "structure_is_from": "the Materials Project"}, {"formula": "Sr3Cr2O8", "space_group": "P2/c", "share_of_atoms": 0.163, "formation_energy_eV_per_atom": -2.711, "structure_is_from": "the Materials Project"}, {"formula": "SrCr2O4", "space_group": "Pmmn", "share_of_atoms": 0.087, "formation_energy_eV_per_atom": -2.68, "structure_is_from": "the Materials Project"}], "energy_above_that_mixture_meV_per_atom": -1}, "structure": {"cell": {"a": 7.776, "b": 7.648, "c": 7.764, "beta": 90.49}, "sites": [["Sr", "2a", 0, 0, 0], ["La", "2a", 0.0001, 0, 0.5049], ["La", "2a", 0.4977, 0, 0.0048], ["La", "2a", 0.5055, 0, 0.5015], ["Cr", "4b", 0.2515, 0.2501, 0.2507], ["Cr", "4b", 0.2513, 0.2501, 0.7534], ["O", "2a", 0.2282, 0, 0.2901], ["O", "2a", 0.2831, 0, 0.7193], ["O", "2a", 0.7152, 0, 0.7805], ["O", "2a", 0.7717, 0, 0.2244], ["O", "4b", 0.0011, 0.279, 0.2551], ["O", "4b", 0.0015, 0.2208, 0.7446], ["O", "4b", 0.2516, 0.2841, 0.5022], ["O", "4b", 0.2556, 0.2178, 0.0017]], "relaxed_in": "r²SCAN", "before_relaxation": {"source": "a calculated one from the Materials Project", "space_group": "P1", "cell": {"a": 5.534, "b": 5.589, "c": 7.823, "alpha": 90.07, "beta": 91.02, "gamma": 90.65}, "sites": [["Sr", "1a", 0, 0, 0], ["La", "1a", 0.4995, 0.5064, 0.4953], ["La", "1a", 0.5015, 0.5017, 0.0009], ["La", "1a", 0.9992, 0.0041, 0.4935], ["Cr", "1a", 0.0008, 0.504, 0.7504], ["Cr", "1a", 0.4998, 0.0023, 0.247], ["Cr", "1a", 0.4999, 0.0034, 0.7485], ["Cr", "1a", 0.9992, 0.5032, 0.2479], ["O", "1a", 0.0011, 0.4509, 0.9896], ["O", "1a", 0.2169, 0.7717, 0.7718], ["O", "1a", 0.22, 0.2246, 0.2852], ["O", "1a", 0.2794, 0.2863, 0.714], ["O", "1a", 0.2856, 0.7142, 0.2198], ["O", "1a", 0.4988, 0.9411, 0.4992], ["O", "1a", 0.5004, 0.0699, 0.997], ["O", "1a", 0.7148, 0.714, 0.7754], ["O", "1a", 0.7185, 0.2852, 0.2817], ["O", "1a", 0.7772, 0.7789, 0.2254], ["O", "1a", 0.7844, 0.2326, 0.7102], ["O", "1a", 0.9984, 0.5645, 0.5037]]}}, "notes_on_the_results": {"notes": ["The crystal's relaxation began in space group P1 with 20 atoms in the primitive cell, and ended within 0.03 Å of the higher symmetry of space group Cm.", "Through its 11 O, Sr shares faces with 4 La and 6 Cr, edges with 2 La and 2 Cr, and corners with 4 Sr and 7 La. Through its 11 O, La1 shares faces with 1 Sr, 4 La and 6 Cr, edges with 1 Sr and 2 Cr, and corners with 10 La. Through its 11 O, La2 shares faces with 3 Sr, 2 La and 6 Cr, edges with 1 Sr and 2 Cr, and corners with 10 La. Through its 12 O, La3 shares faces with 6 La and 8 Cr, and corners with 7 Sr and 4 La. Through its 6 O, Cr1 shares faces with 2 Sr and 5 La, an edge with 1 La, and corners with 6 Cr (Cr–O–Cr 159 to 167°). Through its 6 O, Cr2 shares faces with 1 Sr and 5 La, edges with 1 Sr and 1 La, and corners with 6 Cr (Cr–O–Cr 158 to 166°).", "The formation energy is relative to fcc Sr (ferromagnetic in r²SCAN, unlike the real metal; the moments lower that metal by about 8 meV per Sr atom), double hcp La, antiferromagnetic bcc Cr and O₂ molecules.", "Another structure of this formula, one from the Materials Project in space group Pm, is level with the crystal, and has nearly the same volume.", "Its Fermi level lies about 0.3 eV below a gap of about 1.7 eV, with 2 holes between them for every 40 atoms. A functional without exact exchange, or a high symmetry, can spread out a carrier that the real crystal traps."]}, "run_times": {"relaxation_and_ground_state": ["The learned potential PET-OMat, first guess at the structure, which DFT may not use (20 atoms): 10 s on 4 vCPUs (AMD EPYC).", "r²SCAN single point (20 atoms, 36 k-points, spin-polarised): 10 s on 16 vCPUs (AMD EPYC 9R45).", "r²SCAN relaxation, 2 runs (20 atoms, spin-polarised): 8 s (392 k-points, 3 steps) and 10 s (168 k-points, 10 steps) on one H100 GPU.", "r²SCAN single point, 21 runs (light settings): from 30 s (20 atoms, 108 k-points) to 3.9 min (40 atoms, 60 k-points, spin-polarised) on 4 vCPUs, summing to 39 min.", "r²SCAN relaxation (40 atoms, 90 k-points, spin-polarised, 8 steps): 11 s on one H100 GPU.", "r²SCAN relaxation (40 atoms, 200 k-points, spin-polarised, 2 steps): 87 s on 16 vCPUs (AMD EPYC).", "r²SCAN single point with band energies (40 atoms, 200 k-points, bands at 220 k-points, spin-polarised): 13 s on one H100 GPU.", "Together these used 3.1 vCPU-hours and 43 s of an H100."]}}